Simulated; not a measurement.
{"formula": "BiMn2Cl8", "space_group": "P-1", "property": "refractive index and optical absorption", "method": {"name": "r²SCAN+U+rVV10 by independent particles, moved to HSE06's gap, without excitons, local fields, phonons or spin–orbit coupling", "program": "dft", "known_error": "Our tests don't cover a spectrum that fails its checks."}, "notes": ["HSE06 can hold up moments and open a false gap in a compound that is really a metal, as many with one d electron or a mixed valence are.", "The remaining notes are on the crystal's structure and ground state.", "In our tests on five chlorides and bromides, the gap in r²SCAN with a U was up to 1.5 eV too narrow.", "r²SCAN+U+rVV10 can choose the wrong magnetic order, or give one to a crystal that really has none."], "caution": "Some of these results are doubtful; see the notes after them.", "structure": {"cell": {"a": 3.784, "b": 8.884, "c": 8.976, "alpha": 91.03, "beta": 99.43, "gamma": 94}, "sites": [["Bi", "1a", 0, 0, 0], ["Mn", "2i", 0.2368, 0.3333, 0.4028], ["Cl", "2i", 0.102, 0.2803, 0.1379], ["Cl", "2i", 0.2318, 0.8232, 0.5295], ["Cl", "2i", 0.3327, 0.4639, 0.6508], ["Cl", "2i", 0.446, 0.1081, 0.8143]], "relaxed_in": "r²SCAN+U+rVV10 (U = 1.7 eV on Mn)", "starting_structure": "a calculated one from the Alexandria database"}, "values": {"refractive_index_at_589_nm": null, "onset_of_direct_absorption_at_1_per_μm_eV": null}, "ground_state": {"method": "r²SCAN+U+rVV10", "program": "dft", "energy_above_hull_meV_per_atom": 58, "magnetic_order": "antiferromagnetic"}, "notes_on_the_results": {"notes": ["The unshifted direct gap is under 0.15 eV. The dipoles grow as one over that gap, and a shift doesn't shrink them, so the absorption near the edge can be far too high. So none of the figures in these notes is given as a value.", "Optical spectrum by independent particles, in the DFT code with r²SCAN+U+rVV10, without excitons, local fields, phonons or spin–orbit coupling. Every transition is moved up by 0.35 eV, which makes the least direct gap 0.44 eV, as in HSE06. That is also its band gap.", "The transition across r²SCAN+U+rVV10's least direct gap is weak: its Kane energy 2|p|²/m is 0.12 eV, as a mean over polarisations. No transition at that point up to 3.0 eV higher has a mean Kane energy of 1 eV. But absorption is strong just above that gap, from transitions at other k-points, so this one doesn't describe the edge, which is given no Kane energy.", "Averaged over polarisations, absorption reaches 1 per μm (10⁴ cm⁻¹) at 0.44 eV, which is at the band gap of 0.44 eV, and 10 per μm at 0.46 eV. At 589 nm (2.10 eV) it is 7.2 per μm.", "Some polarisation reaches 1 per μm at 0.44 eV, and at 0.79 eV all of them do, a spread of 0.35 eV. The first polarisation lies at 41° from b and the last at 14° from c, 85° apart.", "Up to 7 eV, the mean ε₂, smoothed by 0.1 eV, has peaks of 16 at 0.5 eV, 1.7 at 1.3 eV, 1.9 at 2.6 eV and 5.5 at 6.2 eV.", "With the ions held, the mean permittivity is 10.73 in the static limit, for a long-wave index of 3.28 and a birefringence of 2.722. At 589 nm the mean refractive index is 2.04 (1.97 at 42° from b, 1.96 at 41° from a and 2.25 at 8° from c), with a birefringence of 0.291. That photon's energy lies above the direct gap, so the index there is the real part of a complex one, and can change fast with the wavelength. The mean index rises by 0.1810 from 656 to 486 nm, for an Abbe number of 5.7, which doesn't count, since the crystal absorbs at or near those wavelengths.", "Sunlight (AM1.5G) offers 66.8 mA/cm² above the band gap of 0.44 eV, of which a film 500 nm thick on a mirror, with no reflection at its front, absorbs 59.8. With only the radiative loss of a perfect absorber with that gap, the film's efficiency would be 10.2%.", "The shift exceeds the gap that it corrects, so the strength of the absorption near the edge is uncertain. In a magnet one shift for all transitions is crude, and those within an ion's own shell, which colour many such crystals, are missing. Local fields would lower the index and the absorption most for light polarised perpendicular to its layers. With Bi, spin–orbit coupling could lower the edge by anything from almost nothing to about 1.2 eV, and no value from this spectrum is corrected for that. If p, d or f levels of Bi form a band edge, spin–orbit coupling mixes them, which can brighten a weak or forbidden transition, though not one that parity forbids, and can shrink the spread between polarisations."]}, "run_times": {"this_property": ["HSE06 single point with band energies, 3 runs (22 atoms, 12 k-points, spin-polarised): from 91 s (bands at 7 k-points) to 2.3 min (bands at 10 k-points) on 16 vCPUs (Intel Xeon), summing to 5.4 min.", "PBEsol+U single point, 2 runs (22 atoms, 8 k-points, spin-polarised): 17 to 18 s each on 4 vCPUs (Intel Xeon).", "PBEsol+U search for the lowest filling of the orbitals (22 atoms, 8 k-points, spin-polarised, light settings): 26 s on 4 vCPUs (Intel Xeon).", "r²SCAN+U+rVV10 single point with independent-particle optics (22 atoms, 168 k-points, 84-point k-mesh for the optics, 227 bands, k·p interpolation between the k-points, spin-polarised): 5.2 min on 16 vCPUs (Intel Xeon).", "r²SCAN+U+rVV10 single point with independent-particle optics (22 atoms, 168 k-points, 1 k-point for the optics, 48 empty bands, spin-polarised): 2.5 min on 16 vCPUs (Intel Xeon).", "Together these used 3.5 vCPU-hours."]}}